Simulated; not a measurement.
{"formula": "Tl4HgU3O12", "space_group": "Im-3m", "property": "band gap", "method": {"name": "HSE06, without phonons or spin–orbit coupling, but for the values that name the coupling", "program": "dft", "known_error": "In our three tests on gaps that end in an empty f level, HSE06 without spin–orbit coupling lay 0 to 1.1 eV above the measured optical gap."}, "notes": ["Whether the gap is direct is left open, since the calculated cell is nearly 4 copies of a smaller one, whose bands it folds together.", "The change that spin–orbit coupling makes to the gap is from HSE06 made self-consistent with it."], "structure": {"cell": {"a": 8.677}, "sites": [["Tl", "8c", 0.25, 0.25, 0.25], ["Hg", "2a", 0, 0, 0], ["U", "6b", 0, 0.5, 0.5], ["O", "12d", 0.25, 0, 0.5], ["O", "12e", 0.2758, 0, 0]], "relaxed_in": "r²SCAN", "starting_structure": "a calculated one from the Alexandria database"}, "values": {"band_gap_eV": 2.77, "gap_type": null, "least_direct_gap_eV": null, "band_gap_with_spin_orbit_eV": 2.66}, "ground_state": {"method": "r²SCAN", "program": "dft", "energy_above_hull_meV_per_atom": 14, "band_gap_eV": 1.84, "band_gap_with_spin_orbit_eV": 1.52, "magnetic_order": "none"}, "run_times": {"this_property": ["HSE06 single point with band energies, 2 runs (20 atoms, 3×3×3 k-mesh): 72 s (bands at 2 k-points) and 1.9 min (bands at 5 k-points) on 16 vCPUs (Intel Xeon).", "HSE06+SOC single point with band energies (20 atoms, 3×3×3 k-mesh, bands at 2 k-points): 2.8 min on 32 vCPUs (Intel Xeon).", "Together these used 2.3 vCPU-hours."]}}